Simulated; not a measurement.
{"formula": "Yb2GaAsO6", "space_group": "C2/m", "property": "Bader charges", "method": {"name": "r²SCAN, with Bader's analysis of the density", "program": "our DFT code", "known_error": "In our tests on over 100 crystals, our DFT code's and VASP's mean charges of an element differed by 0.01 e in the median, and by about 0.3 e at most, in perchlorates, where our DFT code's match a calculation with all the electrons."}, "notes": ["A Bader charge is not an oxidation state: in a salt it's usually smaller, and in an alloy it also counts how the atoms share the space.", "Our own script averages the atoms' charges, and gives any maximum of the density on a bond between two like atoms of a non-metal or metalloid to those atoms.", "Electrons between the atoms, as in an electride, count as an atom's unless the density has a maximum there.", "The values leave out spin–orbit coupling.", "The remaining notes are on the crystal's structure and ground state.", "r²SCAN binds trivalent Yb too weakly, by about 0.6 eV for each Yb atom beyond its usual error, and divalent YbCl₂ by 0.4, in our tests against measurement. It also puts Yb's filled 4f levels too high, which narrows the gap of a compound of divalent Yb or closes it.", "r²SCAN can give a metal moments that are too large, or that the real one lacks, and can choose the wrong order."], "caution": "The crystal's structure or ground state is in some doubt; see the notes after the results.", "structure": {"cell": {"a": 9.35, "b": 5.38, "c": 5.421, "beta": 125.18}, "sites": [["Yb", "4i", 0.2496, 0, 0.7332], ["Ga", "2a", 0, 0, 0], ["As", "2d", 0, 0.5, 0.5], ["O", "4i", 0.2557, 0, 0.1634], ["O", "8j", 0.0522, 0.2523, 0.3074]], "relaxed_in": "r²SCAN", "starting_structure": "a calculated one from the Alexandria database"}, "values": {"mean_charges_e": {"Yb": 1.84, "Ga": 1.94, "As": 2.41, "O": -1.34}, "mean_basin_volumes_Å3": {"Yb": 13.4, "Ga": 7.0, "As": 7.3, "O": 11.7}}, "ground_state": {"method": "r²SCAN", "program": "our DFT code", "energy_above_hull_meV_per_atom": 248, "magnetic_order": "antiferromagnetic"}, "notes_on_the_results": {"notes": ["The remaining notes are on the crystal's structure and ground state.", "The crystal's relaxation began in space group I4/m with 10 atoms in the primitive cell, and didn't keep that symmetry.", "With an open 4f shell on Yb, the crystal may really have a gap: in our tests r²SCAN left none in NaYbS₂, to which HSE06 gave 2.2 eV.", "Spin–orbit coupling takes the ground state's largest spin moment from 0.35 to 0.22 μB."]}, "run_times": {"this_property": ["Our DFT code, r²SCAN single point with Bader charges, with its SCF unconverged (20 atoms, 500 k-points, spin-polarised): 29 min on 16 vCPUs (Intel Xeon).", "Our DFT code, r²SCAN single point with Bader charges (20 atoms, 500 k-points, spin-polarised): 1.7 h on 32 vCPUs (Intel Xeon).", "Together these used 64 vCPU-hours."]}}